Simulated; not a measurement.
{"formula": "BaCo2Si2O7", "space_group": "C2/c", "property": "magnetic ground state among collinear orders", "method": {"name": "r²SCAN+U (U = 2.3 eV on Co)", "program": "dft", "known_error": "On oxides and halides with a U in our tests, it told rightly whether a magnet has a net moment or is an antiferromagnet in 158 of 184, missed measured ordered moments by 0.3 μB on average, and gave an order to 10 of 11 that really have none. Its competing phases and elements may have used one too. Put on one zero, their energies agreed within 0.13 meV per atom in nine of ten, but about one magnetic run in fifty ended in another state."}, "notes": ["The moments are spins alone, and a site's is that within a sphere whose radius is about 0.4 of its atom's shortest bond.", "A label such as Co1 counts that element's sites, in the structure's order.", "In our tests on oxides, the gap in r²SCAN with a U missed measured ones by 0.5 eV on average, and was about as often too wide as too narrow."], "caution": "Some of these results are doubtful; see the notes after them.", "structure": {"cell": {"a": 7.246, "b": 12.814, "c": 13.745, "beta": 90.22}, "sites": [["Ba", "8f", 0.1982, 0.0185, 0.1222], ["Co", "4e", 0, 0.229, 0.25], ["Co", "4e", 0, 0.7728, 0.25], ["Co", "8f", 0.0315, 0.2294, 0.5105], ["Si", "8f", 0.1765, 0.3938, 0.6186], ["Si", "8f", 0.2097, 0.3773, 0.134], ["O", "8f", 0.0043, 0.3185, 0.8668], ["O", "8f", 0.0726, 0.2786, 0.1156], ["O", "8f", 0.0879, 0.4867, 0.1221], ["O", "8f", 0.1238, 0.111, 0.9436], ["O", "8f", 0.1692, 0.1153, 0.2977], ["O", "8f", 0.219, 0.1357, 0.7544], ["O", "8f", 0.2494, 0.1357, 0.489]], "relaxed_in": "r²SCAN+U (U = 2.3 eV on Co)", "starting_structure": "a measured one from the Crystallography Open Database"}, "values": {"magnetic_order": "ferrimagnetic", "kind_of_order_is_decided_in_this_method": true, "net_moment_μB_per_formula_unit": 0.0, "site_moments_μB": {"Co1": 2.56, "Co2": 2.51, "Co3": -2.54, "O4": -0.04, "O5": 0.04, "O6": 0.05, "O7": -0.05}, "list_of_orders": [{"order": "the ground state's order (spins opposed in none of the Co3–Co3 pairs at 3.22 Å, all of the Co2–Co3 pairs at 3.30 Å and none of the Co1–Co2 pairs at 5.85 Å)", "energy_meV_per_magnetic_atom": -6.4}, {"order": "spins opposed in none of the Co3–Co3 pairs at 3.22 Å, all of the Co2–Co3 pairs at 3.30 Å and all of the Co1–Co2 pairs at 5.85 Å", "energy_meV_per_magnetic_atom": -6.4}, {"order": "spins opposed in all of the Co3–Co3 pairs at 3.22 Å, all of the Co2–Co3 pairs at 3.30 Å and none of the Co1–Co2 pairs at 5.85 Å", "energy_meV_per_magnetic_atom": -5.0}, {"order": "parallel spins", "energy_meV_per_magnetic_atom": 0}]}, "ground_state": {"method": "r²SCAN+U", "program": "dft", "energy_above_hull_meV_per_atom": 0}, "notes_on_the_results": {"notes": ["By their coarse meshes of k-points, the list's energies can be several meV off.", "Its opposed Co moments are equal, as in an antiferromagnet, and it counts as ferrimagnetic only because no symmetry relates their sites. Spins are parallel out to 3.22 Å, and opposed in all of the Co2–Co3 pairs at 3.30 Å and in all of the Co1–Co3 pairs at 3.59 Å.", "This is the lowest state found from 56 collinear starts. The list's distances and energies, per Co, are from rougher runs with fewer k-points, on the structure relaxed from parallel spins. With the full k-points, and relaxed only where that promised a gain, this state lies 6.4 meV per Co below parallel spins. Relaxing this order promised next to no gain, so its structure is the one to which the parallel start relaxed. The list leaves out further states, from −5.0 up.", "The electrons with a U may settle in several states, and this is the lowest that a search found in this cell."]}}